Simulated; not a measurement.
{"formula": "Zn3Al4", "space_group": "C2/m", "property": "relaxed structure and formation energy", "method": {"name": "r²SCAN", "program": "dft", "known_error": "On alloys and other crystals with few anions or none in our tests, it missed measured formation enthalpies by 0.05 eV per atom and volumes by 1.5% on average. Its competing phases and elements may have used any of our builds. Put on one zero, their energies agreed within 0.13 meV per atom in nine of ten, but about one magnetic run in fifty ended in another state."}, "notes": ["A learned potential took the relaxation's first steps, and DFT finished it. No distortion of lower symmetry was looked for, except any that an order of spins or orbitals brings, so the crystal may be unstable against one.", "The hull is built from a list of measured and predicted phases of these elements, in the same method. Most of those were relaxed by a learned potential and then loosely by DFT, which in a few left the potential's cell as it was.", "The states at the Fermi level are averaged over about 0.1 eV.", "A label such as Zn1 counts that element's sites, in the structure's order.", "The formation energy is relative to hcp Zn and fcc Al.", "Our list of phases has no other structure of this formula, so none was compared."], "values": {"formation_energy_eV_per_atom": 0.07, "energy_above_hull_meV_per_atom": 70, "cohesive_energy_eV_per_atom": 2.61, "band_gap_eV": 0.0, "states_at_fermi_level_per_eV_per_atom": 0.35, "unenhanced_sommerfeld_coefficient_mJ_per_K2_per_mol_of_atoms": 0.81, "density_g_per_cm3": 4.58, "volume_Å3_per_atom": 15.74, "magnetic_order": "none", "dimensions_of_bonding": 3, "is_polar": false, "nearest_neighbours_Å": {"Zn–Zn": 2.56, "Zn–Al": 2.6}, "neighbours": {"Zn1": "4 Zn (2 at 2.56 and 2 at 2.83 Å) and 6 Al (2 at 2.60 and 4 at 2.86 Å)", "Zn2": "5 Zn (1 at 2.56, 2 at 2.81 and 2 at 2.83 Å) and 6 Al at 2.66 to 2.81 Å", "Al1": "4 Zn (1 at 2.60, 2 at 2.66 and 1 at 2.74 Å) and 7 Al at 2.67 to 2.91 Å", "Al2": "5 Zn (2 at 2.79, 1 at 2.81 and 2 at 2.86 Å) and 8 Al at 2.83 to 2.97 Å"}, "lowest_mixture_of_other_formulas": [{"formula": "Al", "share_of_atoms": 0.571}, {"formula": "Zn", "share_of_atoms": 0.429}], "energy_above_that_mixture_meV_per_atom": 70}, "structure": {"cell": {"a": 12.716, "b": 2.83, "c": 6.845, "beta": 116.55}, "sites": [["Zn", "2a", 0, 0, 0], ["Zn", "4i", 0.2236, 0, 0.1497], ["Al", "4i", 0.0793, 0, 0.7092], ["Al", "4i", 0.3645, 0, 0.6035]], "relaxed_in": "r²SCAN", "before_relaxation": {"source": "a calculated one from the Alexandria database", "space_group": "C2/m", "cell": {"a": 12.84, "b": 3.001, "c": 6.586, "beta": 114.31}, "sites": [["Zn", "2a", 0, 0, 0], ["Zn", "4i", 0.2238, 0, 0.1518], ["Al", "4i", 0.0822, 0, 0.7054], ["Al", "4i", 0.3685, 0, 0.6066]]}}, "notes_on_the_results": {"notes": ["No lower state came from starting with parallel spins."]}, "run_times": {"relaxation_and_ground_state": ["The learned potential PET-MAD, first guess at the structure, which DFT may not use (7 atoms): 10 s on 4 vCPUs (Intel Xeon).", "r²SCAN single point, 4 runs (7 atoms): from 8 s (90 k-points, spin-polarised) to 25 s (375 k-points, spin-polarised, light settings) on 4 vCPUs, summing to 59 s.", "r²SCAN single point (7 atoms, 864 k-points): 6 s on 16 vCPUs (AMD EPYC).", "r²SCAN relaxation, 2 runs (7 atoms, 6 steps): 8 s (400 k-points) and 11 s (864 k-points) on 16 vCPUs (AMD EPYC).", "r²SCAN single point with band energies (7 atoms, 450 k-points, bands at 514 k-points): 8 s on 16 vCPUs (AMD EPYC).", "Together these used 13 vCPU-minutes."]}}